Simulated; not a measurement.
{"formula": "BaRuO5", "space_group": "R-3c", "property": "point defect", "of": {"defect": "Ba vacancy", "site": ["Ba", "12c", 0, 0, 0.1633]}, "method": {"name": "r²SCAN supercell at one k-point, searched from several starting structures in PBEsol, corrected for its size, and set against HSE06's band edges", "program": "VASP 6.6.1, with our DFT code for the band edges and the permittivity, and pydefect 0.10.1 for the correction"}, "notes": ["Only the nearest neighbours are listed, so longer bonds may be left out.", "The remaining notes are on the crystal's structure and ground state.", "The gap in r²SCAN is typically 20 to 30% too narrow, by our tests."], "caution": "Some of these results are doubtful; see the notes after them.", "values": {"stable_charges": null, "transition_levels": null, "formation_energy_with_fermi_level_at_valence_band_top_eV": null, "formation_energy_with_fermi_level_in_mid_gap_eV": null}, "structure": {"cell": {"a": 9.617, "c": 26.03}, "sites": [["Ba", "6b", 0, 0, 0], ["Ba", "12c", 0, 0, 0.1633], ["Ru", "18e", 0.355, 0, 0.25], ["O", "18e", 0.1723, 0, 0.25], ["O", "36f", 0.0036, 0.4444, 0.3092], ["O", "36f", 0.0843, 0.2016, 0.9173]], "relaxed_in": "r²SCAN", "starting_structure": "a calculated one from the Materials Project"}, "ground_state": {"method": "r²SCAN", "program": "our DFT code", "energy_above_hull_meV_per_atom": 126, "magnetic_order": "none"}, "notes_on_the_results": {"notes": ["Charges from +4 to −2 were calculated, in a supercell of 84 atoms whose images lie 9.6 Å apart. There, at one mean-value k-point, away from Γ, VASP relaxed 48 defect structures with PBEsol, and then, with r²SCAN, the best at each charge that the defect held. A relaxation stops, often at its first step in the second functional, once it is predicted to gain under 4 meV more in the first or 8 meV in the second, and that gain is counted. One that runs out of steps may have up to 50 meV left. The size correction (after Kumagai and Oba) uses a static permittivity of 7.5 to 11.8 by axis. Of two sites it is on the one that is lowest at a charge of −2, by 0.67 eV in PBEsol. Its other charges were started only there, and on another site its levels may differ.", "The band edges are HSE06's, by our DFT code, 2.1 eV apart. Aligned by the mean electrostatic potential, HSE06's valence-band top lies 0.71 eV below r²SCAN's, and its conduction-band bottom 0.21 eV above r²SCAN's, whose gap is 1.17 eV with the supercell's settings. Unless it is said below, a deep level stays put while those edges move, so its depth changes by that edge's shift.", "The defect's levels aren't settled, since at a charge of +4, +2 and +1 a run didn't finish or didn't settle.", "The study goes on without counting those runs of the defect, so none of the numbers below is settled. That leaves no calculated state at a charge of +4 and +2, though one there may be stable. It may lie far lower, so any formation energy below may be far too high, and any charge beyond those that were calculated is a guess. As the Fermi level rises through the gap, the defect's charge goes from +3 to +1, then 0. (+3/+1) isn't settled: at a charge of +2, a state that holds its electron may be missing. The charge of +1 may not be stable at all, since the state at a charge of +2 may lie lower. (+1/0) lies 1.99 eV above the valence-band top and 0.10 eV below the conduction-band bottom. At a charge of +1 the electron has a wide orbital made of the band's own states, so that electron's energy is counted from the conduction-band bottom, and moves with it from r²SCAN to HSE06.", "At a charge of 0, one O atom nearby moves 2.3 Å towards the site, and then has 1 Ru at 1.70 Å, while one other O atom moves 1.9 Å, and two O have formed a bond of 1.34 Å. At a charge of +1, with one unpaired electron and 76% of the atoms' spin on three O and two Ru, one O atom nearby moves 2.0 Å, and then has 1 O at 1.22 Å, while one other O atom moves 2.0 Å towards the site. At a charge of +3, with one unpaired electron and 36% of the atoms' spin on two Ru, one O atom nearby moves 3.5 Å, into the empty site, and then has 2 O at 1.37 Å, and 5 atoms have between them formed 3 O–O bonds of 1.36 to 1.44 Å.", "Formation energy, not settled: −0.42 eV with the Fermi level in mid-gap (−3.55 eV at the valence-band top and 1.56 eV at the conduction-band bottom), with a chemical potential, counted from the element at 0 K, of −6.76 eV for Ba, in equilibrium with solid Ba₃Ru₂O₉ from Alexandria and solid BaRu₂O₆ (structure by analogy). By these energies the crystal can't form from O₂ at 1000 K and 1 bar (−1.10 eV for O), so, of the growths that its competing phases allow, the one that needs the least of that gas is taken, whether or not it is the best. Where the energy is below zero, the defect would form until it had moved the Fermi level. These energies put the crystal 121 meV per atom above its competing phases of other formulas, so it is taken as level with them, which narrows the chemical potentials' range or fixes them.", "At a charge of +4, +2, +1 and 0 at least one starting structure didn't settle, or rearranged the whole cell, and is left out. At a charge of 0 or above, the vacancy's holes can bond the anions around it in many ways. So further starting structures brought those anions together, or moved one towards the empty site. The most promising new structures, if any, were also relaxed in r²SCAN, and count where it finds them clearly lower. A still lower one isn't ruled out. This method has missed carriers that trap themselves on low-spin Co in its oxides, so it may miss one on Ru here, and a level near a band edge may in truth be deeper.", "These further numbers aren't settled. By r²SCAN's own states, at +3, +1, 0, −1 and −2, (+3/+1) lies 0.53 eV below the conduction-band bottom. A carrier in a wide orbital is counted from its band edge there, and moves with it from r²SCAN to HSE06. The energy of so spread an electron depends on the cell. At its one k-point, the perfect crystal's lowest empty level lies 0.08 eV above the conduction-band bottom."], "on_the_method": {"known_error": "This sort of defect wasn't checked systematically, but donors' levels deeper than 0.1 eV were 0.4 eV from measured ones on average, and anion vacancies' 0.6 eV; formation energies were 0.5 eV off for Schottky and Frenkel pairs, nearly all in halides, and a like calculation of neutral oxygen vacancies was 0.8 eV off."}}, "run_times": {"this_property": ["Our DFT code, r²SCAN single point (42 atoms, 16 k-points): 17 s on 4 vCPUs (AMD EPYC).", "Our DFT code, HSE06 single point with band energies (42 atoms, 25 k-points, bands at 2 k-points): 3.2 min on 32 vCPUs (Intel Xeon).", "Our DFT code, r²SCAN single point with band energies (42 atoms, 3×3×3 k-mesh, bands at 4 k-points): 17 s on 16 vCPUs (Intel Xeon).", "Our DFT code, r²SCAN DFPT Γ-point phonons, permittivity and Born charges with their ground state (42 atoms, 50 k-points, further k-points of its own for the field's response): 4.5 min on 16 vCPUs (AMD EPYC).", "pydefect, finite-size charge corrections, 34 runs: 2 to 4 s each on 4 vCPUs, summing to 83 s.", "Its runs, timed or not, include those on the perfect crystal, and any on an element, but not those behind its hull of competing phases."]}}